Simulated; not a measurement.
{"formula": "Mg4CdS5", "space_group": "P3m1", "property": "effective masses", "method": {"name": "r²SCAN without spin–orbit coupling or phonons, as the bare bands' conductivity masses, averaged over each edge's carriers at 300 K", "program": "The DFT code and BoltzTraP2 26.3.1", "known_error": "In our tests against HSE06 with spin–orbit coupling, r²SCAN's mean masses were 8% off for the electrons of 12 semiconductors and 13% off for the holes of nine, which were mostly too light."}, "notes": ["A carrier's mass is the harmonic mean over directions.", "The distance to the next band is the least at one k-point, among the states within 0.1 eV of the edge.", "Spin–orbit coupling splits a degenerate valence top, and can make the holes' density-of-states mass lighter.", "Values are capped at 50 mₑ. A heavier mass is only rough, and the interpolation's noise can make it far too light.", "The remaining notes are on the crystal's structure and ground state.", "The gap in r²SCAN is typically 20 to 30% too narrow, by our tests."], "structure": {"cell": {"a": 4.055, "c": 32.625}, "sites": [["Mg", "1a", 0, 0, 0], ["Mg", "1a", 0, 0, 0.1967], ["Mg", "1a", 0, 0, 0.3936], ["Mg", "1a", 0, 0, 0.5906], ["Mg", "1a", 0, 0, 0.7954], ["Mg", "1b", "1/3", "2/3", 0.0983], ["Mg", "1b", "1/3", "2/3", 0.2952], ["Mg", "1b", "1/3", "2/3", 0.4921], ["Cd", "1b", "1/3", "2/3", 0.6917], ["Cd", "1b", "1/3", "2/3", 0.8963], ["S", "1a", 0, 0, 0.1215], ["S", "1a", 0, 0, 0.3184], ["S", "1a", 0, 0, 0.5153], ["S", "1a", 0, 0, 0.72], ["S", "1a", 0, 0, 0.9246], ["S", "1b", "1/3", "2/3", 0.023], ["S", "1b", "1/3", "2/3", 0.2199], ["S", "1b", "1/3", "2/3", 0.4169], ["S", "1b", "1/3", "2/3", 0.6135], ["S", "1b", "1/3", "2/3", 0.8181]], "relaxed_in": "r²SCAN", "starting_structure": "a calculated one from the Alexandria database"}, "values": {"electron_mass_mₑ": 0.4, "electron_masses_by_direction_mₑ": {"in the ab plane": 0.27, "along c": 12}, "electron_density_of_states_mass_mₑ": 0.43, "effective_density_of_conduction_states_at_300_K_per_cm3": 7.1e+18, "conduction_bottom_at": "Γ", "distance_to_the_next_conduction_band_eV": 0.57, "hole_mass_mₑ": 1.2, "hole_masses_by_direction_mₑ": {"in the ab plane": 0.82, "along c": "over 50"}, "hole_density_of_states_mass_mₑ": 1.6, "effective_density_of_valence_states_at_300_K_per_cm3": 5.3e+19, "valence_top_at": "Γ", "distance_to_the_next_valence_band_eV": 0.0}, "ground_state": {"method": "r²SCAN", "program": "dft", "energy_above_hull_meV_per_atom": 21, "magnetic_order": "none"}, "notes_on_the_results": {"notes": ["Holes, whose edge lies at Γ: 0.82 mₑ in the ab plane and over 14000 along c, with a harmonic mean of 1.23. Their density-of-states mass, with all bands and valleys, is 1.65 mₑ. Two bands meet at the edge."]}, "run_times": {"this_property": ["r²SCAN single point with band energies, 6 runs (20 atoms, 36 k-points): from 11 s (bands at 19 k-points) to 79 s (bands at 320 k-points) on 16 vCPUs (AMD EPYC), summing to 3.3 min.", "r²SCAN single point with band energies (20 atoms, 36 k-points, bands at 1 k-point): 19 s on 4 vCPUs (AMD EPYC).", "BoltzTraP2, band interpolation and Boltzmann transport (20 atoms, 6 bands, 111 irreducible k-points): 7 s on 4 vCPUs (AMD EPYC).", "Together these used 55 vCPU-minutes."]}}